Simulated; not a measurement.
{"formula": "Zr6CoSi2", "space_group": "P-62m", "property": "magnetic ground state among collinear orders", "method": {"name": "r²SCAN", "program": "dft", "known_error": "On metals of V to Ni other than oxides and halides in our tests, it told rightly whether a magnet has a net moment or is an antiferromagnet in 82 of 96, made strong magnets' net moments 14% too large on average, and gave moments to 13 of 22 that have no magnetic order. Its competing phases and elements may have used any of our builds. Put on one zero, their energies agreed within 0.13 meV per atom in nine of ten, but about one magnetic run in fifty ended in another state."}, "notes": ["r²SCAN puts the magnetic metals Cr, Fe and Co too low in energy beside many of their compounds, so one that has been made can seem unstable, most of all where that element is among its competing phases."], "structure": {"cell": {"a": 7.535, "c": 3.512}, "sites": [["Zr", "3f", 0.413, 0, 0], ["Zr", "3g", 0.7501, 0, 0.5], ["Co", "1a", 0, 0, 0], ["Si", "2d", "1/3", "2/3", 0.5]], "relaxed_in": "r²SCAN", "starting_structure": "a calculated one from the Alexandria database"}, "values": {"magnetic_order": "none", "kind_of_order_is_decided_in_this_method": true, "net_moment_μB_per_formula_unit": 0.0}, "ground_state": {"method": "r²SCAN", "program": "dft", "energy_above_hull_meV_per_atom": 75}, "notes_on_the_results": {"notes": ["No lower state came from starting with parallel or opposed spins."]}}